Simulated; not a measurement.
{"formula": "AuAl5S8", "space_group": "F-43m", "property": "refractive index and optical absorption", "method": {"name": "r²SCAN by independent particles, moved to HSE06's gap, without excitons, local fields, phonons or spin–orbit coupling", "program": "dft", "known_error": "In our tests on 54 crystals with direct gaps over 1.2 eV, it missed the refractive index measured below the gap by 3% on average, while Abbe numbers were about a quarter too high, and absorption near the edge was often only half the measured."}, "notes": ["If p, d or f levels of Au form a band edge, spin–orbit coupling mixes them, which can brighten a weak or forbidden transition, though not one that parity forbids.", "The onsets share the error of HSE06's gap. In our tests on 150 semiconductors to which it gave 1 to 4 eV, HSE06 missed the measured gap by 0.3 eV on average, and was up to about 1 eV too narrow in ionic ones.", "The remaining notes are on the crystal's structure and ground state.", "The gap in r²SCAN is typically 20 to 30% too narrow, by our tests."], "caution": "Some of these results are doubtful; see the notes after them.", "values": {"refractive_index_at_long_wavelengths": 2.54, "electronic_permittivity": 6.43, "refractive_index_at_589_nm": 2.71, "abbe_number": null, "onset_of_direct_absorption_at_1_per_μm_eV": 2.36, "onset_above_band_gap_eV": 0.29, "onset_of_direct_absorption_at_10_per_μm_eV": 3.83, "direct_absorption_at_589_nm_per_μm": 0, "efficiency_of_an_ideal_solar_cell_0.5_μm_thick_by_direct_absorption_percent": 14.2}, "structure": {"cell": {"a": 10.101}, "sites": [["Au", "4a", 0, 0, 0], ["Al", "4c", 0.25, 0.25, 0.25], ["Al", "16e", 0.6311, 0.6311, 0.6311], ["S", "16e", 0.3832, 0.3832, 0.3832], ["S", "16e", 0.8633, 0.8633, 0.8633]], "relaxed_in": "r²SCAN", "starting_structure": "a guess, made by putting other elements into another crystal's structure, and relaxing or resizing it with learned potentials"}, "ground_state": {"method": "r²SCAN", "program": "dft", "energy_above_hull_meV_per_atom": 51, "magnetic_order": "none"}, "notes_on_the_results": {"notes": ["Every transition is moved up by 0.41 eV, which makes the least direct gap 2.14 eV, as in HSE06. The band gap in HSE06 is 2.07 eV, and without phonons nothing is absorbed between the two.", "The transition across r²SCAN's least direct gap, at Γ, is weak: its Kane energy 2|p|²/m is 0.53 eV, as a mean over polarisations. That is summed over the 3 transitions within about 0.03 eV of the lowest. The first transition at that point whose mean Kane energy is 1 eV or more lies 1.04 eV higher.", "Up to 9 eV, the mean ε₂, smoothed by 0.1 eV, has a peak of 12 at 7.3 eV.", "The index rises by 0.1835 from 656 to 486 nm, for an Abbe number of 9.4, which doesn't count, since the crystal absorbs at or near those wavelengths.", "Sunlight (AM1.5G) offers 13.1 mA/cm² above the band gap of 2.07 eV, of which a film 500 nm thick on a mirror, with no reflection at its front, absorbs 8.8 by direct transitions. With only the radiative loss of a perfect absorber with that gap, a film's efficiency would be 14.2%."]}, "run_times": {"this_property": ["HSE06 single point with band energies (14 atoms, 4×4×4 k-mesh, bands at 1 k-point): 25 s on 16 vCPUs (AMD EPYC).", "r²SCAN single point with independent-particle optics, 2 runs (14 atoms, 4×4×4 k-mesh): 9 s (1 k-point for the optics, 23 empty bands) and 52 s (51 empty bands, k·p interpolation between the k-points) on 4 vCPUs (AMD EPYC).", "Together these used 11 vCPU-minutes."]}}